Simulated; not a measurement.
{"formula": "SrSnO3", "space_group": "Cmcm", "property": "point defect", "of": {"defect": "interstitial O"}, "method": {"name": "HSE06 supercell at one k-point, with the atoms held where r²SCAN left them after a search in PBEsol, and corrected for its size", "program": "VASP 6.6.1, with our DFT code for the band gap and the permittivities, and pydefect 0.10.1 for the correction"}, "notes": ["Charges from +2 to −2 were calculated, in a supercell of 50 atoms whose images lie 9.5 Å apart. There, at one mean-value k-point, away from Γ, VASP relaxed 16 defect structures with PBEsol, and then, with r²SCAN, the best at each charge that the defect held. A relaxation stops, often at its first step in the second functional, once it is predicted to gain under 4 meV more in the first or 8 meV in the second, and that gain is counted. One that runs out of steps may have up to 50 meV left. The size correction (after Kumagai and Oba) uses a static permittivity of 11.0 to 13.3 by axis.", "VASP then ran HSE06 on six of the defect's structures and on the perfect cell, with the atoms held. Those are the states that were stable in r²SCAN or might become so, and the hybrid hasn't tested any other charge. The valence-band top is the perfect cell's highest level, moved by r²SCAN's step from its k-point to the true top, and the gap of 4.1 eV is HSE06's by our DFT code. These values leave out spin–orbit coupling, which hardly changes the ground state's gap.", "Each charge's spin was chosen at a k-point that splits degenerate levels, and in PBEsol unless another came close there, so a higher one may be the true one. Only its likeliest places were calculated, so a lower one may have been missed. Only the nearest neighbours are listed, so longer bonds may be left out.", "The remaining notes are on the crystal's structure and ground state.", "The gap in r²SCAN is typically 20 to 30% too narrow, by our tests."], "caution": "Some of these results are doubtful; see the notes after them.", "values": {"host_band_gap_eV": 4.13, "stable_charges": [1, 0, -2], "further_charges_may_be_stable": true, "transition_levels": [{"charges": "+1/0", "above_valence_band_eV": 1.02, "below_conduction_band_eV": 3.11}, {"charges": "0/-2", "above_valence_band_eV": 3.82, "below_conduction_band_eV": 0.31}]}, "structure": {"cell": {"a": 3.187, "b": 10.78, "c": 7.706}, "sites": [["Sr", "4c", 0, 0.2562, 0.25], ["Sn", "4a", 0, 0, 0], ["O", "4c", 0, 0.9337, 0.25], ["O", "8f", 0, 0.3748, 0.5489]], "relaxed_in": "r²SCAN", "starting_structure": "a calculated one from the Alexandria database"}, "ground_state": {"method": "r²SCAN", "program": "our DFT code", "energy_above_hull_meV_per_atom": 68, "magnetic_order": "none"}, "notes_on_the_results": {"notes": ["The study in r²SCAN has these doubts. At a charge of +2, but for the move of the valence-band top to HSE06's, holes are bound hardly more deeply than in the perfect crystal, if at all, and may lie on the host. So that charge isn't counted. Whether a charge more positive than +1 is stable isn't known, since that turns on an energy that this method can't give. The hybrid ran only on its structures, so a level beside a charge of +2 isn't settled here either.", "As the Fermi level rises through the gap, the defect's charge goes from +1 to 0, then −2. (+1/0) lies 1.02 eV above the valence-band top and 3.11 eV below the conduction-band bottom. (0/−2) lies 3.82 eV above the valence-band top and 0.31 eV below the conduction-band bottom. It takes more than one electron at once (negative U), and there the charge −1 lies 0.17 eV higher.", "Counting from the valence-band top, the study from r²SCAN's energies, in the same gap, has (+2/+1) at 0.29 eV; (+1/0) at 1.26 eV; (0/−2) at 3.81 eV. Not all of that study's levels are settled.", "At a charge of −2, it has 1 Sn at 1.98 Å, 3 Sr at 2.28 Å and 3 O at 2.31 Å. At a charge of 0, it has 1 O at 1.47 Å. At a charge of +1, with one unpaired electron and 50% of the atoms' spin on one O, it has 1 O at 1.40 Å.", "At a charge of +2, HSE06 leaves a force of 2.0 eV/Å, net of any in the perfect cell, on an atom of a localised state that misses being stable by 0.44 eV, so that state might gain up to some tenths of an eV by relaxing.", "HSE06 often makes so wide a gap too narrow, by a few tenths of an eV or, in the widest, by over 2 eV, so levels may lie further from one edge or both than is given, and one just inside the true gap may be missed.", "The remaining notes are on the crystal's structure and ground state.", "The crystal lies 68 meV per atom above another structure of this formula, a measured one (COD 9014162) in space group Pnma."], "on_the_method": {"known_error": "This sort of defect wasn't checked systematically, but donors' levels deeper than 0.1 eV were 0.3 eV from measured ones on average, and anion vacancies' 0.5 eV."}}, "run_times": {"this_property": ["Our DFT code, r²SCAN single point (10 atoms, 80 k-points): 4 s on 4 vCPUs (AMD EPYC).", "Our DFT code, HSE06 single point with band energies (10 atoms, 48 k-points, bands at 1 k-point): 31 s on 16 vCPUs (Intel Xeon).", "Our DFT code, r²SCAN single point with band energies (10 atoms, 144 k-points, bands at 4 k-points): 9 s on 4 vCPUs (Intel Xeon).", "Our DFT code, r²SCAN DFPT Γ-point phonons, permittivity and Born charges with their ground state (10 atoms, 80 k-points, further k-points of its own for the field's response): 31 s on 16 vCPUs (Intel Xeon).", "pydefect, finite-size charge corrections, 29 runs: 1 to 2 s each on 4 vCPUs (AMD EPYC), summing to 52 s.", "Its runs, timed or not, include those on the perfect crystal, and the semilocal search for the defect's structures."]}}